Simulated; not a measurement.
{"material": "amorphous Si₇₈C₂₂ at 2.201 g/cm³", "family": "covalent amorphous films", "design": {"base": "Si", "second": "C", "second_percent": 22, "third": null, "third_percent": 0, "fourth": null, "fourth_percent": 0, "packing": 91}, "nominal_atomic_percent": {"C": 22.0, "Si": 78.0}, "method": "One cell of this glass, which learned potentials quenched from the melt and DFT then relaxed. One cell's values scatter about the glass's. Springs hindered gas molecules from forming while it was hot, and where there is Si they also hinder any O from bonding to C or H. The density is an input. So fast a quench leaves far more dangling bonds than a real film has, and the composition may really crystallise or unmix. VASP then calculated the cells in r²SCAN+rVV10 at one k-point, without spin. A cell counts as relaxed if no force is over 0.15 eV/Å. A learned potential proposes how the ions follow a strain or a field, and directions in which it slides are pinned. That can leave one cell's modulus a fifth too high. The moduli are Voigt's averages, an upper bound. Neighbours are counted within 0.4 Å of the sum of their covalent radii but not across four-membered rings, and their means are over the atoms other than hydrogen. The mean bond length averages each kind of bond's median, and leaves out bonds to hydrogen. The formation energy is from the elements' crystals and molecules, whose runs had their own cutoff and k-meshes, with no correction. The electrons' responses are plain r²SCAN's. The spectrum is of independent electrons on a finer mesh, with the empty bands raised by HSE06's shift. The index is at 633 nm, from ε∞ in a finite field, with that spectrum's dispersion. A defect's absorption can pull a cell's index below √ε∞.", "check_against_measurements": {"summary": "Against measurements on deposited films, at their measured densities, this method's mean error, and its root-mean-square error in a change, were: Young's modulus 15% high and 31% (9 cases, and 4 with no value); index 31% high and 76% (10 cases, and 7 with no value); dielectric constant κ 4% low and 23% (13 cases, and 1 with no value). Over amorphous materials of all sorts, they were 1% high and 2% for 50 bond lengths, and 1% high and 13% for 53 coordination numbers. The index did no better than predicting no change. No formation energy or thermal conductivity was compared.", "properties": {"Young's modulus": {"bar": "missed, with an error in a change of 31%, against a bar of 22% and 143% for predicting no change", "least_change_taken_as_resolved": "37%"}, "dielectric constant κ": {"bar": "missed, with an error in a change of 23%, against a bar of 15% and 40% for predicting no change", "least_change_taken_as_resolved": "27%"}, "mean bond length": {"bar": "missed, with an error in a change of 2.7% among films, against a bar of 2% and 22% for predicting no change", "least_change_taken_as_resolved": "4%"}, "mean coordination number": {"bar": "missed, with an error in a change of 13% (15% among films), against a bar of 10% and 69% for predicting no change", "least_change_taken_as_resolved": "17%"}}, "failed": {"refractive index": "an error in a change of 76%, against a bar of 3.5% and 18% for predicting no change"}}, "atoms_in_the_cell": {"C": 22, "Si": 78}, "density_g_per_cm3": 2.201, "youngs_modulus_gpa": 129.114, "mean_coordination": 3.86, "mean_bond_length_angstrom": 2.192, "formation_energy_ev_per_atom": 0.31, "pressure_gpa": -6.333, "bulk_modulus_gpa": 61.194, "shear_modulus_gpa": 56.217, "failures": [], "structure_from_the_learned_potential": {"cubic_cell_side_angstrom": 12.281, "positions_angstrom": {"C": [[6.582, 9.834, 5.106], [3.132, 7.212, 8.18], [3.64, 2.838, 6.645], [8.845, 9.36, 6.776], [10.475, 9.36, 9.504], [11.55, 11.375, 7.04], [6.431, 4.32, 7.36], [5.892, 1.114, 8.227], [2.541, 10.434, 7.961], [6.335, 7.302, 6.894], [4.281, 12.068, 5.962], [3.864, 8.912, 5.715], [3.19, 1.194, 8.735], [7.163, 4.62, 6.09], [9.834, 10.904, 4.366], [3.829, 5.796, 5.988], [4.835, 9.839, 2.692], [8.561, 6.894, 4.636], [7.549, 12.177, 6.003], [5.611, 7.077, 3.985], [8.462, 11.786, 8.868], [5.82, 10.242, 7.888]], "Si": [[3.047, 8.899, 9.091], [9.581, 5.306, 4.111], [4.236, 5.815, 4.14], [0.137, 0.6, 7.978], [6.878, 4.808, 1.867], [1.936, 8.515, 5.471], [9.463, 6.147, 7.922], [8.555, 7.856, 2.978], [10.975, 10.416, 1.025], [9.717, 9.859, 11.235], [1.187, 3.143, 4.123], [1.528, 9.415, 10.814], [3.38, 7.242, 0.585], [7.072, 6.06, 8.163], [7.557, 1.24, 12.173], [8.692, 7.686, 11.533], [0.702, 1.073, 12.118], [2.085, 2.462, 7.859], [10.641, 4.133, 7.335], [5.992, 11.672, 5.056], [6.887, 6.403, 5.3], [6.427, 7.141, 2.289], [8.966, 1.345, 8.405], [5.184, 3.801, 3.453], [0.195, 6.607, 10.074], [2.528, 6.116, 2.527], [5.307, 0.909, 1.123], [9.789, 6.833, 1.213], [11.515, 6.493, 4.83], [1.888, 3.896, 1.849], [4.912, 11.652, 2.911], [8.343, 10.549, 5.365], [0.84, 7.573, 3.458], [11.891, 8.17, 1.456], [2.102, 12.0, 8.989], [4.077, 10.437, 6.854], [8.045, 11.488, 10.796], [4.163, 3.04, 1.486], [10.896, 12.103, 5.321], [6.95, 2.704, 8.459], [9.648, 9.989, 2.896], [9.785, 10.431, 8.082], [5.905, 10.306, 11.508], [4.432, 7.394, 6.761], [5.183, 8.915, 4.268], [10.982, 2.306, 8.919], [2.121, 6.409, 6.658], [11.23, 2.444, 11.287], [0.455, 0.771, 3.961], [0.807, 9.969, 7.141], [1.487, 4.46, 9.686], [9.249, 4.542, 1.836], [0.331, 4.795, 6.009], [4.388, 12.058, 11.595], [4.461, 4.456, 7.192], [10.211, 7.408, 9.768], [4.334, 1.19, 7.217], [3.448, 2.664, 4.776], [8.933, 1.224, 6.05], [11.656, 0.51, 1.701], [6.885, 11.864, 7.808], [8.783, 3.709, 5.719], [3.234, 0.33, 4.397], [6.36, 2.771, 10.735], [5.394, 9.281, 9.502], [5.123, 8.893, 1.18], [5.53, 4.266, 12.279], [9.705, 2.216, 0.838], [9.627, 7.624, 6.064], [4.776, 1.231, 9.785], [2.083, 11.632, 11.288], [6.561, 7.261, 10.244], [1.021, 3.436, 11.906], [1.158, 7.556, 12.066], [3.527, 5.618, 9.166], [0.001, 8.947, 9.148], [6.899, 9.084, 6.837], [4.696, 6.134, 11.189]]}}, "structure_relaxed_by_dft": {"cubic_cell_side_angstrom": 12.281, "positions_angstrom": {"C": [[6.578, 9.843, 5.11], [3.126, 7.199, 8.178], [3.626, 2.838, 6.666], [8.847, 9.368, 6.78], [10.476, 9.356, 9.508], [11.533, 11.371, 7.045], [6.413, 4.29, 7.358], [5.905, 1.111, 8.234], [2.545, 10.423, 7.968], [6.321, 7.323, 6.902], [4.281, 12.084, 5.963], [3.858, 8.921, 5.713], [3.19, 1.177, 8.777], [7.199, 4.638, 6.163], [9.826, 10.907, 4.334], [3.825, 5.797, 5.978], [4.826, 9.842, 2.698], [8.557, 6.905, 4.633], [7.559, 12.176, 5.989], [5.6, 7.077, 3.984], [8.472, 11.798, 8.868], [5.815, 10.254, 7.893]], "Si": [[3.041, 8.879, 9.087], [9.584, 5.313, 4.11], [4.237, 5.805, 4.135], [0.129, 0.604, 7.993], [6.866, 4.835, 1.85], [1.93, 8.53, 5.449], [9.47, 6.187, 7.904], [8.528, 7.868, 2.962], [10.973, 10.388, 0.998], [9.71, 9.856, 11.234], [1.195, 3.18, 4.102], [1.537, 9.393, 10.813], [3.376, 7.253, 0.559], [7.067, 6.091, 8.153], [7.555, 1.223, 12.178], [8.684, 7.692, 11.546], [0.706, 1.048, 12.094], [2.091, 2.441, 7.909], [10.648, 4.162, 7.348], [5.989, 11.691, 5.038], [6.871, 6.45, 5.297], [6.405, 7.151, 2.282], [8.966, 1.358, 8.377], [5.216, 3.793, 3.496], [0.159, 6.595, 10.028], [2.553, 6.131, 2.523], [5.327, 0.889, 1.127], [9.79, 6.84, 1.223], [11.512, 6.519, 4.809], [1.92, 3.919, 1.839], [4.912, 11.662, 2.909], [8.339, 10.538, 5.356], [0.847, 7.583, 3.429], [11.912, 8.15, 1.406], [2.092, 11.977, 9.02], [4.073, 10.451, 6.852], [8.04, 11.485, 10.796], [4.197, 3.026, 1.505], [10.89, 12.115, 5.324], [6.956, 2.7, 8.478], [9.608, 10.0, 2.854], [9.801, 10.444, 8.086], [5.921, 10.265, 11.518], [4.424, 7.395, 6.753], [5.178, 8.921, 4.277], [10.976, 2.31, 8.928], [2.116, 6.414, 6.634], [11.235, 2.419, 11.277], [0.487, 0.79, 3.993], [0.796, 9.973, 7.137], [1.494, 4.428, 9.69], [9.244, 4.543, 1.85], [0.331, 4.827, 5.994], [4.385, 12.017, 11.599], [4.439, 4.468, 7.199], [10.186, 7.408, 9.777], [4.332, 1.185, 7.247], [3.458, 2.671, 4.794], [8.944, 1.232, 6.029], [11.662, 0.52, 1.702], [6.889, 11.863, 7.806], [8.853, 3.699, 5.73], [3.226, 0.34, 4.389], [6.344, 2.757, 10.748], [5.38, 9.293, 9.49], [5.092, 8.89, 1.182], [5.525, 4.26, 12.279], [9.722, 2.203, 0.842], [9.629, 7.663, 6.05], [4.786, 1.205, 9.808], [2.086, 11.589, 11.328], [6.559, 7.29, 10.289], [1.056, 3.386, 11.903], [1.16, 7.494, 12.022], [3.525, 5.602, 9.171], [0.013, 8.926, 9.136], [6.891, 9.102, 6.838], [4.697, 6.13, 11.19]]}}, "run_times": ["melt and quenches on learned NEPs in LAMMPS, and an anneal on PET-MAD-S 1.6, 6 runs (100 atoms): 3,444 to 4,108 s each on 4 vCPUs (AMD EPYC).", "r²SCAN+rVV10 relaxation in VASP, 6 runs (100 atoms): 318 to 790 s each on 16 vCPUs (AMD EPYC, Intel Xeon).", "r²SCAN response to a field in VASP (100 atoms): 2,211 s on 16 vCPUs (AMD EPYC).", "r²SCAN+rVV10 force constants in VASP (100 atoms): 563 s on 16 vCPUs (Intel Xeon).", "r²SCAN+rVV10 elastic constants in VASP, 6 runs (100 atoms): 780 to 1,849 s each on 16 vCPUs (AMD EPYC, Intel Xeon).", "HSE06 levels in VASP, 4 runs (100 atoms): 74 to 970 s each on 16 vCPUs (AMD EPYC, Intel Xeon).", "r²SCAN optical spectrum in VASP, 4 runs (100 atoms): 454 to 758 s each on 16 vCPUs (AMD EPYC).", "r²SCAN response to a field in VASP, with no result, 3 runs: 52 to 87 s each on 16 vCPUs (AMD EPYC)."]}